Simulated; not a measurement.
{"formula": "Cs2RbBiF6", "space_group": "Fm-3m", "property": "relaxed structure and formation energy", "method": {"name": "r²SCAN", "program": "dft", "known_error": "On oxides and halides in our tests, it missed measured formation enthalpies by 0.07 eV per atom and volumes by 1% on average. Its competing phases and elements may have used one too. Put on one zero, their energies agreed within 0.13 meV per atom in nine of ten, but about one magnetic run in fifty ended in another state."}, "notes": ["A learned potential took the relaxation's first steps, and DFT finished it. No distortion of lower symmetry was looked for, except any that an order of spins or orbitals brings, so the crystal may be unstable against one.", "The values with spin–orbit coupling rest on a further run, with no atom moved. All the others leave it out. In our tests on four compounds of Pb, formation energies lay 0.12 eV per atom below measured enthalpies on average without the coupling, and 0.03 below with it.", "The hull is built from a list of measured and predicted phases of these elements, in the same method. Most of those were relaxed by a learned potential and then loosely by DFT, which in a few left the potential's cell as it was.", "Without spin–orbit coupling, which lowers free atoms of Tl, Pb, Bi and Po, the cohesive energy is too high.", "The formation energy is relative to bcc Cs, bcc Rb, rhombohedral Bi and F₂ molecules.", "A real form can lie above another if it is made at high pressure or temperature. DFT can also misrank two forms, as r²SCAN puts rutile above anatase, and hcp Co above bcc.", "Without spin–orbit coupling, the gap in r²SCAN of a compound of Pb, Bi or Po can be far wider than the real one, as it is in PbTe and Bi₂Te₃.", "With spin–orbit coupling a gap in r²SCAN is usually too narrow, so it needn't be nearer the real one than the gap without."], "values": {"formation_energy_eV_per_atom": -2.822, "energy_above_hull_meV_per_atom": 19, "cohesive_energy_eV_per_atom": 3.79, "band_gap_eV": 5.25, "gap_is_direct": false, "least_direct_gap_eV": 5.44, "density_g_per_cm3": 4.74, "volume_Å3_per_atom": 23.62, "magnetic_order": "none", "formation_energy_with_spin_orbit_eV_per_atom": -2.764, "band_gap_with_spin_orbit_eV": 4.47, "least_direct_gap_with_spin_orbit_eV": 4.48, "dimensions_of_bonding": 3, "is_polar": false, "nearest_neighbours_Å": {"Bi–F": 2.25, "Rb–F": 2.65, "Cs–F": 3.47}, "neighbours": {"Cs": "12 F at 3.47 Å [CsF₁₂ cuboctahedron]", "Rb": "6 F at 2.65 Å [RbF₆ octahedron]", "Bi": "6 F at 2.25 Å [BiF₆ octahedron]", "F": "1 Bi at 2.25 Å, 1 Rb at 2.65 Å and 4 Cs at 3.47 Å"}, "lowest_mixture_of_other_formulas": [{"formula": "Cs3BiF6", "space_group": "C2/c", "share_of_atoms": 0.667, "formation_energy_eV_per_atom": -2.837, "structure_is_by_analogy": true}, {"formula": "Rb2BiF5", "space_group": "Pnma", "share_of_atoms": 0.267, "formation_energy_eV_per_atom": -2.826, "structure_is_from": "Alexandria"}, {"formula": "RbF", "space_group": "Fm-3m", "share_of_atoms": 0.067, "formation_energy_eV_per_atom": -2.87, "structure_is_from": "the Materials Project"}], "energy_above_that_mixture_meV_per_atom": 14}, "measured": ["Measured at an unlisted temperature: a = 9.720 Å (Comptes Rendus Hebdomadaires des Seances de l'Academie des Sciences, Serie C, Sciences Chimiques 274, 864, 1972; COD 1525832). The relaxed volume is 2.9% larger. In the measured cell, the relaxed fractional coordinates put every atom within 0.01 Å of its measured place.", "Measured: volume 22.96 Å³/atom (diffraction)."], "structure": {"cell": {"a": 9.813}, "sites": [["Cs", "8c", 0.25, 0.25, 0.25], ["Rb", "4a", 0, 0, 0], ["Bi", "4b", 0.5, 0.5, 0.5], ["F", "24e", 0.2703, 0, 0]], "relaxed_in": "r²SCAN", "before_relaxation": {"source": "a measured one from the Crystallography Open Database", "space_group": "Fm-3m", "cell": {"a": 9.72}, "sites": [["Cs", "8c", 0.25, 0.25, 0.25], ["Rb", "4a", 0, 0, 0], ["Bi", "4b", 0.5, 0.5, 0.5], ["F", "24e", 0.27, 0, 0]]}}, "notes_on_the_results": {"notes": ["The crystal lies 19 meV per atom above another structure of this formula, one from Alexandria in space group P2_1/c. That structure has a formation energy of −2.841 eV per atom and 23.3 Å³ per atom, and is listed with 20 atoms in its primitive cell. On its own mesh of k-points, that structure's gap is 5.5 eV in r²SCAN.", "The relaxed crystal is itself among the listed phases, one from the Materials Project, and the Materials Project or the COD lists a sample in its space group.", "No moments survive from a start with parallel spins.", "The band gap is indirect, from L to a point near k = (0.44, 0, 0). The least direct gap lies at L. Here k is in the reciprocal axes of the conventional cell."]}, "run_times": {"relaxation_and_ground_state": ["r²SCAN single point, 3 runs (10 atoms): from 5 s (3×3×3 k-mesh) to 8 s (6×6×6 k-mesh) on 4 vCPUs (AMD EPYC), summing to 21 s.", "r²SCAN relaxation (10 atoms, 4×4×4 k-mesh, 4 steps): 8 s on 4 vCPUs (AMD EPYC).", "r²SCAN single point with band energies, 3 runs (10 atoms, 4×4×4 k-mesh): from 7 s (bands at 6 k-points) to 10 s (bands at 21 k-points) on 4 vCPUs (AMD EPYC), summing to 25 s.", "r²SCAN+SOC single point with band energies (10 atoms, 3×3×3 k-mesh, bands at 10 k-points): 13 s on 4 vCPUs (AMD EPYC).", "r²SCAN+SOC single point with band energies (10 atoms, 3×3×3 k-mesh, with a search for the band edges over many further k-points): 10 s on 16 vCPUs (AMD EPYC).", "Together these used 7.1 vCPU-minutes."]}}